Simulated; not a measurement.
{"formula": "Ca2Bi", "space_group": "I4/mmm", "property": "electronic permittivity and Born charges", "method": {"name": "HSE06 perturbation theory, with the ions held, on the structure from r²SCAN+rVV10", "program": "dft", "known_error": "In our tests of HSE06 on 19 crystals without moments, the electronic permittivity was typically 2% from the measured one, and at worst 35% too low."}, "notes": ["The indices and the reflectance, at normal incidence, hold well below the gap and above the vibrations, and the polarisability is by Clausius and Mossotti's relation. A single permittivity is a mean over directions, and the single index and the reflectance follow from the mean electronic permittivity. The principal indices are listed lowest first, and the birefringence is their spread.", "Tensors have x along a and y in the plane of a and b, and a Born tensor is that of the atom at its site's listed position, with a row for each direction of the field. An element's sites are numbered in the structure's order.", "The structure's stability wasn't tested in HSE06.", "The remaining notes are on the crystal's structure and ground state.", "The ground state's two gaps alone don't show whether spin–orbit coupling has inverted the bands.", "Without spin–orbit coupling, the gap in r²SCAN+rVV10 of a compound of Pb, Bi or Po can be far wider than the real one, as it is in PbTe and Bi₂Te₃."], "caution": "Some of these results are doubtful; see the notes after them.", "structure": {"cell": {"a": 4.811, "c": 16.891}, "sites": [["Ca", "4c", 0, 0.5, 0], ["Ca", "4e", 0, 0, 0.1741], ["Bi", "4e", 0, 0, 0.3635]], "relaxed_in": "r²SCAN+rVV10", "starting_structure": "a calculated one from the Materials Project"}, "values": {"electronic_permittivity": 11.9, "refractive_index": 3.46, "principal_refractive_indices": [3.434, 3.434, 3.498], "birefringence": 0.064, "reflectance_below_the_gap": 0.304, "electronic_polarisability_Å3_per_formula_unit": 18.3, "electronic_permittivity_tensor": [[11.8, 0, 0], [0, 11.8, 0], [0, 0, 12.2]], "born_charges_e": [{"site": "Ca1", "mean": 1.02, "tensor": [[2.25, 0, 0], [0, -0.02, 0], [0, 0, 0.83]]}, {"site": "Ca2", "mean": 2.29, "tensor": [[2.15, 0, 0], [0, 2.15, 0], [0, 0, 2.57]]}, {"site": "Bi", "mean": -3.31, "tensor": [[-3.26, 0, 0], [0, -3.26, 0], [0, 0, -3.41]]}]}, "ground_state": {"method": "r²SCAN+rVV10", "program": "dft", "energy_above_hull_meV_per_atom": 0, "magnetic_order": "none"}, "notes_on_the_results": {"notes": ["Where the gap without exact exchange is narrow or closed, as it is here, HSE06's electronic permittivity can be far off.", "Spin–orbit coupling may invert the bands, and these values, which leave it out, could then be far off."]}, "run_times": {"this_property": ["HSE06 single point (6 atoms, 75 k-points): 15 s on 16 vCPUs (AMD EPYC).", "HSE06 DFPT permittivity and Born charges with their ground state (6 atoms, 75 k-points, 144-point k-mesh for the field's response in a reduced basis, 3×3×3 k-mesh for the exact exchange in that response): 16 min on 32 vCPUs (AMD EPYC).", "Together these used 8.8 vCPU-hours."]}}